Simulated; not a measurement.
{"formula": "CaBi2S4", "space_group": "R-3m", "property": "refractive index and optical absorption", "method": {"name": "r²SCAN+rVV10 by independent particles, moved to HSE06's gap, without excitons, local fields, phonons or spin–orbit coupling", "program": "dft", "known_error": "In our tests on 54 crystals with direct gaps over 1.2 eV, it missed the refractive index measured below the gap by 3% on average, while Abbe numbers were about a quarter too high, and absorption near the edge was often only half the measured."}, "notes": ["Local fields would lower the index and the absorption most for light polarised perpendicular to its layers. In our tests on four layered semiconductors, that index less the one within the layers was 0.2 to 0.6 too high, so a large birefringence may be half the real one, and a small one many times too small or of the wrong sign. If p, d or f levels of Bi form a band edge, spin–orbit coupling mixes them, which can brighten a weak or forbidden transition, though not one that parity forbids.", "The onsets share the error of HSE06's gap. In our tests on 56 compounds of Tl, Pb or Bi, HSE06 without spin–orbit coupling missed the measured gap by 0.5 eV on average, and was usually too wide.", "The remaining notes are on the crystal's structure and ground state.", "Without spin–orbit coupling, the gap in r²SCAN+rVV10 of a compound of Pb, Bi or Po can be far wider than the real one, as it is in PbTe and Bi₂Te₃.", "With spin–orbit coupling a gap in r²SCAN+rVV10 is usually too narrow, so it needn't be nearer the real one than the gap without."], "caution": "Some of these results are doubtful; see the notes after them.", "values": {"refractive_index_at_long_wavelengths": 2.98, "electronic_permittivity": 8.86, "refractive_index_at_589_nm": 3.38, "refractive_index_at_589_nm_by_polarisation": {"across c": 3.47, "along c": 3.18}, "birefringence_at_long_wavelengths": 0.189, "birefringence_at_589_nm": 0.29, "abbe_number": null, "onset_of_direct_absorption_at_1_per_μm_eV": 2.24, "onset_above_band_gap_eV": 0.38, "onset_of_direct_absorption_at_10_per_μm_eV": 2.84, "direct_absorption_at_589_nm_per_μm": 0.31, "efficiency_of_an_ideal_solar_cell_0.5_μm_thick_by_direct_absorption_percent": 15.9}, "structure": {"cell": {"a": 4.021, "c": 38.031}, "sites": [["Ca", "3a", 0, 0, 0], ["Bi", "6c", 0, 0, 0.4258], ["S", "6c", 0, 0, 0.1298], ["S", "6c", 0, 0, 0.291]], "relaxed_in": "r²SCAN+rVV10", "starting_structure": "a guess, made by putting other elements into a structure that a learned potential had relaxed, and scaling its cell"}, "ground_state": {"method": "r²SCAN+rVV10", "program": "dft", "energy_above_hull_meV_per_atom": 38, "magnetic_order": "none"}, "notes_on_the_results": {"notes": ["Every transition is moved up by 0.33 eV, which makes the least direct gap 1.86 eV, as in HSE06. That is also its band gap.", "The transition across r²SCAN+rVV10's least direct gap, at Γ, is weak: its Kane energy 2|p|²/m is 0.23 eV, as a mean over polarisations (0.00 across c and 0.69 along c). The first transition at that point whose mean Kane energy is 1 eV or more lies 1.10 eV higher.", "Direct absorption that is under 1 per μm, but can still matter in a thick piece, begins at the least direct gap of 1.86 eV.", "The polarisations' onsets lie close together: their spread, from where one reaches 1 per μm to where all do, is 0.02 eV.", "Up to 9 eV, the mean ε₂, smoothed by 0.1 eV, has a peak of 19 at 4.6 eV.", "Light of 589 nm lies above the direct gap, so the index there is the real part of a complex one, which we haven't tested and which can change fast with the wavelength. The mean index rises by 0.3958 from 656 to 486 nm, for an Abbe number of 6.0, which doesn't count, since the crystal absorbs at or near those wavelengths.", "Sunlight (AM1.5G) offers 18.1 mA/cm² above the band gap of 1.86 eV, of which a film 500 nm thick on a mirror, with no reflection at its front, absorbs 11.2. With only the radiative loss of a perfect absorber with that gap, a film's efficiency would be 15.9%.", "Spin–orbit coupling, which is left out, narrows the least direct gap by 0.72 eV, and may move the onsets by as much. The absorption at 589 nm could then be much stronger. A solar cell's efficiency could be far from this one."]}, "run_times": {"this_property": ["HSE06 single point with band energies (7 atoms, 64 k-points, bands at 1 k-point): 11 s on 16 vCPUs (AMD EPYC).", "r²SCAN+rVV10 single point with independent-particle optics (7 atoms, 98 k-points, 70 bands, k·p interpolation between the k-points): 14 s on 4 vCPUs (AMD EPYC).", "r²SCAN+rVV10 single point with independent-particle optics (7 atoms, 98 k-points, 1 k-point for the optics, 18 empty bands): 14 s on 4 vCPUs (AMD EPYC).", "Together these used 4.8 vCPU-minutes."]}}